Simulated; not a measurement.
{"formula": "Rb4SnO4", "space_group": "P-1", "property": "relaxed structure and formation energy", "method": {"name": "r²SCAN", "program": "dft", "known_error": "On oxides and halides in our tests, it missed measured formation enthalpies by 0.07 eV per atom and volumes by 1% on average. Its competing phases and elements may have used one too. Put on one zero, their energies agreed within 0.13 meV per atom in nine of ten, but about one magnetic run in fifty ended in another state."}, "notes": ["A learned potential took the relaxation's first steps, and DFT finished it. No distortion of lower symmetry was looked for, except any that an order of spins or orbitals brings, so the crystal may be unstable against one.", "The values with spin–orbit coupling rest on a further run, with no atom moved. All the others leave it out.", "The hull is built from a list of measured and predicted phases of these elements, in the same method. Most of those were relaxed by a learned potential and then loosely by DFT, which in a few left the potential's cell as it was.", "A label such as Rb1 counts that element's sites, in the structure's order.", "The formation energy is relative to bcc Rb, grey Sn and O₂ molecules.", "Our list of phases has no other structure of this formula, so none was compared.", "The gap in r²SCAN is typically 20 to 30% too narrow, by our tests."], "structure": {"cell": {"a": 6.787, "b": 6.816, "c": 10.127, "alpha": 71.57, "beta": 79.09, "gamma": 66.5}, "sites": [["Rb", "2i", 0.2139, 0.4658, 0.1217], ["Rb", "2i", 0.2371, 0.2633, 0.5318], ["Rb", "2i", 0.2572, 0.9114, 0.3374], ["Rb", "2i", 0.278, 0.0065, 0.9426], ["Sn", "2i", 0.2747, 0.6564, 0.7475], ["O", "2i", 0.039, 0.7999, 0.8745], ["O", "2i", 0.1266, 0.6632, 0.5957], ["O", "2i", 0.4497, 0.3529, 0.8505], ["O", "2i", 0.4613, 0.8348, 0.6881]], "relaxed_in": "r²SCAN", "before_relaxation": {"source": "a measured one from the Crystallography Open Database", "space_group": "P-1", "cell": {"a": 6.773, "b": 6.776, "c": 10.122, "alpha": 71.72, "beta": 79.48, "gamma": 66.64}, "sites": [["Rb", "2i", 0.2156, 0.4671, 0.1205], ["Rb", "2i", 0.2378, 0.2608, 0.5315], ["Rb", "2i", 0.262, 0.9067, 0.3361], ["Rb", "2i", 0.2755, 0.0094, 0.942], ["Sn", "2i", 0.2737, 0.6566, 0.7457], ["O", "2i", 0.0399, 0.8022, 0.8713], ["O", "2i", 0.1293, 0.658, 0.5971], ["O", "2i", 0.4475, 0.3563, 0.8495], ["O", "2i", 0.4593, 0.8337, 0.6882]]}}, "values": {"formation_energy_eV_per_atom": -1.623, "energy_above_hull_meV_per_atom": 0, "cohesive_energy_eV_per_atom": 3.58, "band_gap_eV": 2.82, "gap_is_direct": false, "least_direct_gap_eV": 2.9, "density_g_per_cm3": 4.29, "volume_Å3_per_atom": 22.58, "magnetic_order": "none", "formation_energy_with_spin_orbit_eV_per_atom": -1.621, "band_gap_with_spin_orbit_eV": 2.82, "least_direct_gap_with_spin_orbit_eV": 2.9, "dimensions_of_bonding": 3, "is_polar": false, "nearest_neighbours_Å": {"Sn–O": 1.97, "Rb–O": 2.75}, "neighbours": {"Rb1": "6 O at 2.87 to 3.44 Å", "Rb2": "4 O (2 at 2.78, 1 at 2.79 and 1 at 2.80 Å) [RbO₄, with angles of 87 to 128°]", "Rb3": "5 O at 2.83 to 3.19 Å", "Rb4": "5 O at 2.75 to 3.01 Å [distorted RbO₅ square pyramid]", "Sn": "4 O (1 at 1.97 and 3 at 1.98 Å) [SnO₄ tetrahedron, angles 105 to 114°]", "O1, O3 and O4": "1 Sn at 1.98 Å and 5 Rb at 2.75 to 3.09 Å", "O2": "1 Sn at 1.97 Å and 5 Rb (3 at 2.78 to 2.83 and 2 at 3.19 to 3.44 Å)"}, "shortest_distances_of_other_pairs_Å": {"Rb–Rb": 3.39, "Rb–Sn": 3.55}, "lowest_mixture_of_other_formulas": [{"formula": "Rb8SnO6", "space_group": "P6_3cm", "share_of_atoms": 0.556, "formation_energy_eV_per_atom": -1.376, "structure_is_from": "the Materials Project"}, {"formula": "Rb2SnO3", "space_group": "Cmc2_1", "share_of_atoms": 0.444, "formation_energy_eV_per_atom": -1.756, "structure_is_from": "the Materials Project"}], "energy_above_that_mixture_meV_per_atom": -77}, "measured": ["Measured at an unlisted temperature: a = 6.773 Å, b = 6.776 Å, c = 10.122 Å, α = 71.72°, β = 79.48° and γ = 66.64° (Hoch and Röhr, Acta Crystallographica C, 2000; COD 2010608). The relaxed volume is 0.6% larger. In the measured cell, the relaxed fractional coordinates put every atom within 0.04 Å of its measured place.", "Measured: volume 22.45 Å³/atom (293 K, diffraction)."], "notes_on_the_results": {"notes": ["The relaxed crystal is itself among the listed phases, one from the Materials Project, and the Materials Project or the COD lists a sample in its space group.", "No moments survive from a start with parallel spins.", "The band gap is indirect, from the zone-boundary point k = (0.5, 0.5, 0) to Γ. The least direct gap lies at Γ. Here k is in the reciprocal axes of the conventional cell."]}, "run_times": {"relaxation_and_ground_state": ["r²SCAN single point, 2 runs (18 atoms): 22 s (24 k-points, spin-polarised) and 35 s (120 k-points) on 16 vCPUs (Intel Xeon).", "r²SCAN single point (18 atoms, 18 k-points): 10 s on 4 vCPUs (AMD EPYC).", "r²SCAN relaxation (18 atoms, 24 k-points, 5 steps): 9 s on 16 vCPUs (AMD EPYC).", "r²SCAN single point with band energies, 2 runs (18 atoms, 24 k-points): 8 s (bands at 29 k-points) and 14 s (bands at 107 k-points) on 16 vCPUs (AMD EPYC).", "r²SCAN+SOC single point with band energies (18 atoms, 18 k-points, bands at 13 k-points): 17 s on 16 vCPUs (AMD EPYC).", "Together these used 29 vCPU-minutes."]}}